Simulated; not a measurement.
{"formula": "SrAl2O4", "space_group": "P6_3", "property": "point defect", "of": {"defect": "Sr vacancy", "site": ["Sr", "2b", "1/3", "2/3", 0.478]}, "method": {"name": "r²SCAN supercell at one k-point, searched from several starting structures in PBEsol, corrected for its size, and set against HSE06's band edges", "program": "VASP 6.6.1, with our DFT code for the band edges and the permittivity, and pydefect 0.10.1 for the correction"}, "notes": ["The remaining notes are on the crystal's structure and ground state.", "A real form can lie above another if it is made at high pressure or temperature. DFT can also misrank two forms, as r²SCAN puts rutile above anatase, and hcp Co above bcc.", "The gap in r²SCAN is typically 20 to 30% too narrow, by our tests."], "caution": "Some of these results are doubtful; see the notes after them.", "structure": {"cell": {"a": 8.905, "c": 8.401}, "sites": [["Sr", "2a", 0, 0, 0], ["Sr", "2b", "1/3", "2/3", 0.0163], ["Sr", "2b", "1/3", "2/3", 0.478], ["Al", "6c", 0.016, 0.3391, 0.3122], ["Al", "6c", 0.0201, 0.3364, 0.7045], ["O", "6c", 0.0935, 0.5514, 0.2397], ["O", "6c", 0.0948, 0.3677, 0.5079], ["O", "6c", 0.1113, 0.231, 0.2202], ["O", "6c", 0.2081, 0.418, 0.8214]], "relaxed_in": "r²SCAN", "starting_structure": "a calculated one from the Materials Project"}, "values": {"stable_charges": null, "transition_levels": null, "formation_energy_with_fermi_level_at_valence_band_top_eV": null, "formation_energy_with_fermi_level_in_mid_gap_eV": null}, "ground_state": {"method": "r²SCAN", "program": "our DFT code", "energy_above_hull_meV_per_atom": 7, "magnetic_order": "none"}, "notes_on_the_results": {"notes": ["Charges from +4 to −2 were calculated, in a supercell of 126 atoms whose images lie 12.2 Å apart. There, at one mean-value k-point, away from Γ, VASP relaxed 43 defect structures with PBEsol, and then, with r²SCAN, the best at each charge that the defect held. A relaxation stops, often at its first step in the second functional, once it is predicted to gain under 4 meV more in the first or 8 meV in the second, and that gain is counted. One that runs out of steps may have up to 50 meV left. The size correction (after Kumagai and Oba) uses a static permittivity of 10.0 to 10.1 by axis. Of two sites it is on the one that is lowest at a charge of −2, by 0.56 eV in PBEsol. Its other charges were started only there, and on another site its levels may differ.", "The band edges are HSE06's, by our DFT code, 5.8 eV apart. Aligned by the mean electrostatic potential, HSE06's valence-band top lies 0.81 eV below r²SCAN's, and its conduction-band bottom 0.21 eV above r²SCAN's, whose gap is 4.80 eV with the supercell's settings. Unless it is said below, a deep level stays put while those edges move, so its depth changes by that edge's shift.", "The defect's levels aren't settled, since at a charge of 0 a run didn't finish or didn't settle.", "The study goes on without counting those runs of the defect, so none of the numbers below is settled. As the Fermi level rises through the gap, the defect's charge goes from 0 to −1, then −2. (0/−1) isn't settled: at a charge of 0, a state that holds its hole may be missing. (−1/−2) lies 2.32 eV above the valence-band top and 3.51 eV below the conduction-band bottom: its hole traps itself on a single O (one with 2 Al and 1 Sr neighbours). That comes from the closed shell's own orbital, counted from the band edge, which avoids the self-interaction that spreads such a carrier. This level moves with that edge, so HSE06's shift is no part of its depth. It isn't known whether the defect can turn positive.", "At a charge of −2, its 6 nearest O (at first 2.45 to 2.73 Å away) move about 0.2 Å outwards. At a charge of −1 the defect has the trapped hole. 82% of its orbital is on one O, with 8% on another O nearby. The first O's 2 bonds to Al, of 1.73 Å, lengthen by 0.07 Å, and its bond to Sr, of 2.67 Å, lengthens by 0.47 Å. The O moves 0.35 Å relative to those neighbours.", "Formation energy, not settled: 1.81 eV with the Fermi level in mid-gap (5.08 eV or less at the valence-band top and −4.02 eV at the conduction-band bottom), under the conditions of growth that favour the defect most, with a chemical potential, counted from the element at 0 K, of −5.22 eV for Sr, in equilibrium with O₂ gas at 1000 K and 1 bar, solid Sr₃Al₄O₉ (structure by analogy) and solid Sr₂Al₆O₁₁ from the Materials Project. Under the conditions that favour it least, it costs 4.44 eV more. Where the energy is below zero, the defect would form until it had moved the Fermi level.", "At a charge of −1 the defect can capture an electron from the conduction-band bottom, which frees 3.51 eV. Its luminescence isn't settled, since its levels aren't, so these numbers are only for information. The atoms then move, by 4.0 amu^½ Å in mass-weighted distance, and give 1.42 eV to phonons, so the emission peaks at 2.08 eV. Of that relaxation, 0.39 eV is the correction for the cell's size, mostly for the ions' polarisation beyond it. The motion and its forces are only those within the cell. By the forces that set off that motion, the phonons' mean energy is 70 meV, and so the Huang–Rhys factor is 20. That makes the band 0.74 eV wide at half its height in the cold, and 0.79 eV at 300 K. The two states' parabolas cross 0.76 eV up, which is the classical barrier to capture without light. Any error in HSE06's gap passes into these energies.", "At a charge of +4, +2 and 0 at least one starting structure didn't settle, or rearranged the whole cell, and is left out. It didn't settle on every site, so a lower one may have been missed. At a charge of 0 or above, the vacancy's holes can bond the anions around it in many ways. So further starting structures brought those anions together, or moved one towards the empty site. The most promising new structures, if any, were also relaxed in r²SCAN, and count where it finds them clearly lower. A still lower one isn't ruled out.", "These further numbers aren't settled. A state at a charge of +1 isn't counted, since this method can't put a further, loosely held hole on the same footing as the trapped first one. If it is counted, then by r²SCAN's own states, at +2, +1, 0, −1 and −2, without the trapped one, (0/−1) lies 0.11 eV inside the valence band, and (+1/−1) lies 0.09 eV above the valence-band top. A carrier in a wide orbital is counted from its band edge there, and moves with it from r²SCAN to HSE06. The energy of so spread a hole depends on the cell. At its one k-point, the perfect crystal's highest filled level lies 0.04 eV below the valence-band top.", "The remaining notes are on the crystal's structure and ground state.", "The crystal lies 7 meV per atom above another structure of this formula, a measured one (COD 2002284) in space group P2_1."], "on_the_method": {"known_error": "This sort of defect wasn't checked systematically, but donors' levels deeper than 0.1 eV were 0.4 eV from measured ones on average, and anion vacancies' 0.6 eV; formation energies were 0.5 eV off for Schottky and Frenkel pairs, nearly all in halides, and a like calculation of neutral oxygen vacancies was 0.8 eV off."}}, "run_times": {"this_property": ["Our DFT code, r²SCAN single point (42 atoms, 3×3×3 k-mesh): 24 s on 4 vCPUs (AMD EPYC).", "Our DFT code, HSE06 single point (42 atoms, 3×3×3 k-mesh): 2.6 min on 16 vCPUs (AMD EPYC).", "Our DFT code, r²SCAN single point with band energies (42 atoms, 4×4×4 k-mesh, bands at 4 k-points): 15 s on 16 vCPUs (AMD EPYC).", "Our DFT code, r²SCAN DFPT Γ-point phonons, permittivity and Born charges with their ground state (42 atoms, 3×3×3 k-mesh, further k-points of its own for the field's response): 3.4 min on 16 vCPUs (AMD EPYC).", "pydefect, finite-size charge corrections, 48 runs: 2 to 5 s each on 4 vCPUs, summing to 2.1 min.", "Its runs, timed or not, include those on the perfect crystal, and any on an element, but not those behind its hull of competing phases."]}}